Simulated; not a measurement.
{"series": "Exchange of hydroxide, oxide or water for H₂O₂, to give Mo(VI) with n × peroxide, at a net charge of −2", "what_changes": "the number of ligands, n", "about": "These values are gathered from the members' own records, and the series may have further members that aren't given here. A pair of members is compared in the methods that have both. The methods disagree on it if two put it in opposite orders, each by more than any stated margin, and it's otherwise too close to tell if one is within that margin. Signs are counted likewise. A percentage is null where the mean size is within the margin. Agreement between methods doesn't show that they're right.", "quantities": [{"quantity": "log₁₀ K of exchange, with 12 outer waters", "methods_and_checks": ["Single points in def2-TZVPD and SMD water, with any CCSD(T) in a local approximation (DLPNO) and near its basis limit, on B3LYP-D4's structures and vibrations of the lowest forms that a learned potential proposed, at 25 °C. Any CCSD(T) has ωB97M-V's outer waters. All methods share their arrangements, which scatter by about 6 kJ/mol a solute, so small differences between members may be chance. We found too few measured constants of this sort to check it. As a rough guide, this is the check of our binding constants. Against 553 binding constants that were measured, or follow from measured constants, ωB97M-V's values with 12 outer waters were 2.5 powers of ten off on average (50% of their mean size), with a mean error of +1.8.", "The local approximation can err more for a metal's oxo ions than for other species. On seven such reactions it was within 0.04 eV of canonical CCSD(T) for four, and off by 1.0, 2.2 and 2.3 powers of ten for the rest, the last being for HMnO₄'s pKa with no outer waters, which it puts at −2.0 against the canonical −4.3 (about 50% off)."], "members": [{"member": "n = 1", "note": "[MoO₄]²⁻ + H₂O₂ ⇌ [MoO₃(O₂)]²⁻ + H₂O.", "ωB97M-V": 0.2, "PBE0-D3(BJ)": -0.3, "r²SCAN-D4": 0.6, "CCSD(T)": 1.9}, {"member": "n = 2", "note": "[MoO₃(O₂)]²⁻ + H₂O₂ ⇌ [MoO₂(O₂)₂]²⁻ + H₂O.", "ωB97M-V": 5.4, "PBE0-D3(BJ)": 5.5, "r²SCAN-D4": 5.8, "CCSD(T)": 6.3}, {"member": "n = 3", "note": "[MoO₂(O₂)₂]²⁻ + H₂O₂ ⇌ [MoO(O₂)₃]²⁻ + H₂O.", "ωB97M-V": 1.7, "PBE0-D3(BJ)": -0.6, "r²SCAN-D4": 2.0, "CCSD(T)": 3.1}], "agreement": {"margin": 0.5, "all methods": {"on_each_member's_sign": {"agree": 1, "disagree": 1, "too_close_to_tell": 1}, "on_each_pair's_order": {"agree": 2, "disagree": 0, "too_close_to_tell": 1}}, "PBE0-D3(BJ) against ωB97M-V": {"on_each_member's_sign": {"agree": 1, "disagree": 1, "too_close_to_tell": 1}, "on_each_pair's_order": {"agree": 2, "disagree": 0, "too_close_to_tell": 1}, "mean_difference": -0.9, "mean_absolute_difference_as_percent_of_the_mean_size": 39.7, "mean_absolute_difference_in_changes_between_members_as_percent_of_their_mean_size": 46.2}, "r²SCAN-D4 against ωB97M-V": {"on_each_member's_sign": {"agree": 2, "disagree": 0, "too_close_to_tell": 1}, "on_each_pair's_order": {"agree": 3, "disagree": 0}, "mean_difference": 0.367, "mean_absolute_difference_as_percent_of_the_mean_size": 15.1, "mean_absolute_difference_in_changes_between_members_as_percent_of_their_mean_size": 1.9}, "CCSD(T) against ωB97M-V": {"on_each_member's_sign": {"agree": 2, "disagree": 0, "too_close_to_tell": 1}, "on_each_pair's_order": {"agree": 3, "disagree": 0}, "mean_difference": 1.33, "mean_absolute_difference_as_percent_of_the_mean_size": 54.8, "mean_absolute_difference_in_changes_between_members_as_percent_of_their_mean_size": 15.4}}}, {"quantity": "log₁₀ K of exchange, with no outer waters", "methods_and_checks": ["Single points in def2-TZVPD and SMD water, with any CCSD(T) in a local approximation (DLPNO) and near its basis limit, on B3LYP-D4's structures and vibrations of the lowest forms that a learned potential proposed, at 25 °C. Each species' form was chosen by ωB97M-V, allowing for outer waters, and so needn't be its lowest without them, or in another method. We found too few measured constants of this sort to check it. As a rough guide, this is the check of our binding constants. Against 553 binding constants that were measured, or follow from measured constants, ωB97M-V's values with no outer waters were 9.3 powers of ten off on average (185% of their mean size), with a mean error of +9.3.", "The local approximation can err more for a metal's oxo ions than for other species. On seven such reactions it was within 0.04 eV of canonical CCSD(T) for four, and off by 1.0, 2.2 and 2.3 powers of ten for the rest, the last being for HMnO₄'s pKa with no outer waters, which it puts at −2.0 against the canonical −4.3 (about 50% off)."], "members": [{"member": "n = 1", "note": "[MoO₄]²⁻ + H₂O₂ ⇌ [MoO₃(O₂)]²⁻ + H₂O.", "ωB97M-V": 2.1, "PBE0-D3(BJ)": 2.0, "r²SCAN-D4": 3.7, "LC-ωPBE-D3(BJ)": 1.8, "CCSD(T)": 3.8}, {"member": "n = 2", "note": "[MoO₃(O₂)]²⁻ + H₂O₂ ⇌ [MoO₂(O₂)₂]²⁻ + H₂O.", "ωB97M-V": 4.5, "PBE0-D3(BJ)": 4.3, "r²SCAN-D4": 5.7, "LC-ωPBE-D3(BJ)": 4.2, "CCSD(T)": 5.3}, {"member": "n = 3", "note": "[MoO₂(O₂)₂]²⁻ + H₂O₂ ⇌ [MoO(O₂)₃]²⁻ + H₂O.", "ωB97M-V": 1.7, "PBE0-D3(BJ)": 1.2, "r²SCAN-D4": 3.7, "LC-ωPBE-D3(BJ)": 1.0, "CCSD(T)": 3.0}], "agreement": {"margin": 0.5, "all methods": {"on_each_member's_sign": {"agree": 3, "disagree": 0}, "on_each_pair's_order": {"agree": 2, "disagree": 0, "too_close_to_tell": 1}}, "PBE0-D3(BJ) against ωB97M-V": {"on_each_member's_sign": {"agree": 3, "disagree": 0}, "on_each_pair's_order": {"agree": 2, "disagree": 0, "too_close_to_tell": 1}, "mean_difference": -0.267, "mean_absolute_difference_as_percent_of_the_mean_size": 9.6, "mean_absolute_difference_in_changes_between_members_as_percent_of_their_mean_size": 14.3}, "r²SCAN-D4 against ωB97M-V": {"on_each_member's_sign": {"agree": 3, "disagree": 0}, "on_each_pair's_order": {"agree": 2, "disagree": 0, "too_close_to_tell": 1}, "mean_difference": 1.6, "mean_absolute_difference_as_percent_of_the_mean_size": 57.8, "mean_absolute_difference_in_changes_between_members_as_percent_of_their_mean_size": 28.6}, "LC-ωPBE-D3(BJ) against ωB97M-V": {"on_each_member's_sign": {"agree": 3, "disagree": 0}, "on_each_pair's_order": {"agree": 2, "disagree": 0, "too_close_to_tell": 1}, "mean_difference": -0.433, "mean_absolute_difference_as_percent_of_the_mean_size": 15.7, "mean_absolute_difference_in_changes_between_members_as_percent_of_their_mean_size": 14.3}, "CCSD(T) against ωB97M-V": {"on_each_member's_sign": {"agree": 3, "disagree": 0}, "on_each_pair's_order": {"agree": 2, "disagree": 0, "too_close_to_tell": 1}, "mean_difference": 1.27, "mean_absolute_difference_as_percent_of_the_mean_size": 45.8, "mean_absolute_difference_in_changes_between_members_as_percent_of_their_mean_size": 32.1}}}, {"quantity": "the product's shortest bond from the centre to that ligand, in Å", "methods_and_checks": ["B3LYP-D4 in C-PCM water, with no outer waters. Each species' form was chosen by ωB97M-V, allowing for outer waters, and so needn't be its lowest without them, or in another method."], "members": [{"member": "n = 1", "note": "In [MoO₃(O₂)]²⁻.", "B3LYP-D4": 1.979}, {"member": "n = 2", "note": "In [MoO₂(O₂)₂]²⁻.", "B3LYP-D4": 1.945}, {"member": "n = 3", "note": "In [MoO(O₂)₃]²⁻.", "B3LYP-D4": 1.942}]}]}